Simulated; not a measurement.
{"formula": "Pb2HgO2Cl2", "space_group": "C2/m", "property": "refractive index and optical absorption", "method": {"name": "r²SCAN+rVV10 by independent particles, moved to HSE06's gap, without excitons, local fields, phonons or spin–orbit coupling", "program": "dft", "known_error": "In our tests on 54 crystals with direct gaps over 1.2 eV, it missed the refractive index measured below the gap by 3% on average, while Abbe numbers were about a quarter too high, and absorption near the edge was often only half the measured."}, "notes": ["Local fields would lower the index and the absorption most for light polarised perpendicular to its layers. In our tests on four layered semiconductors, that index less the one within the layers was 0.2 to 0.6 too high, so a large birefringence may be half the real one, and a small one many times too small or of the wrong sign. If p, d or f levels of Pb and Hg form a band edge, spin–orbit coupling mixes them, which can brighten a weak or forbidden transition, though not one that parity forbids, and can shrink the spread between polarisations.", "The onsets share the error of HSE06's gap. In our tests on ten halides of Tl or Pb, HSE06 without spin–orbit coupling missed the measured gap by 0.3 eV on average, either way.", "In our tests on five halides of Tl or Pb, HSE06's gap with the coupling was 0.4 to 1.0 eV narrower than the measured one.", "Coordinates of k are in the reciprocal axes of the conventional cell.", "The remaining notes are on the crystal's structure and ground state.", "The gap in r²SCAN+rVV10 is typically 20 to 30% too narrow, by our tests.", "With spin–orbit coupling a gap in r²SCAN+rVV10 is usually too narrow, so it needn't be nearer the real one than the gap without."], "caution": "Some of these results are doubtful; see the notes after them.", "structure": {"cell": {"a": 11.723, "b": 3.907, "c": 7.841, "beta": 123.06}, "sites": [["Pb", "4i", 0.18, 0, 0.753], ["Hg", "2a", 0, 0, 0], ["O", "4i", 0.1933, 0, 0.0653], ["Cl", "4i", 0.4314, 0, 0.662]], "relaxed_in": "r²SCAN+rVV10", "starting_structure": "a calculated one from the Materials Project"}, "values": {"refractive_index_at_long_wavelengths": 2.22, "electronic_permittivity": 4.92, "refractive_index_at_589_nm": 2.31, "refractive_index_at_589_nm_by_polarisation": {"perpendicular to the ab plane": 2.28, "along b": 2.31, "along a": 2.33}, "birefringence_at_long_wavelengths": 0.055, "birefringence_at_589_nm": 0.058, "abbe_number": 18, "onset_of_direct_absorption_at_1_per_μm_eV": 3.52, "onset_above_band_gap_eV": 0.33, "onset_of_direct_absorption_at_10_per_μm_eV": 4.1, "direct_absorption_at_589_nm_per_μm": 0, "efficiency_of_an_ideal_solar_cell_0.5_μm_thick_by_direct_absorption_percent": 1.3}, "ground_state": {"method": "r²SCAN+rVV10", "program": "dft", "energy_above_hull_meV_per_atom": 0, "magnetic_order": "none"}, "notes_on_the_results": {"notes": ["Every transition is moved up by 0.62 eV, which makes the least direct gap 3.33 eV, as in HSE06. The band gap in HSE06 is 3.19 eV, and without phonons nothing is absorbed between the two.", "The transition across r²SCAN+rVV10's least direct gap, at the zone-boundary point k = (1, 0, −0.5), is weak: its Kane energy 2|p|²/m is 0.80 eV, as a mean over polarisations. The first transition at that point whose mean Kane energy is 1 eV or more lies 0.78 eV higher.", "Some polarisation reaches 1 per μm at 3.37 eV, and at 3.92 eV all of them do, a spread of 0.56 eV. The first polarisation lies at 55° from c and the last at 11° from a, 79° apart.", "Up to 10 eV, the mean ε₂, smoothed, has peaks of 6.9 at 6.0 eV and 7.2 at 7.9 eV.", "Sunlight (AM1.5G) offers 1.1 mA/cm² above the band gap of 3.19 eV, of which a film 500 nm thick on a mirror, with no reflection at its front, absorbs 0.5 by direct transitions. With only the radiative loss of a perfect absorber with that gap, a film's efficiency would be 1.3%.", "Spin–orbit coupling, which is left out, narrows the least direct gap by 0.19 eV, and may move the onsets by as much."]}, "run_times": {"this_property": ["HSE06 single point with band energies (7 atoms, 72 k-points, bands at 2 k-points): 16 s on 16 vCPUs (AMD EPYC).", "r²SCAN+rVV10 single point with independent-particle optics, 2 runs (7 atoms, 120 k-points): 15 s (1 k-point for the optics, 14 empty bands) and 3.6 min (30 empty bands) on 4 vCPUs (AMD EPYC).", "Together these used 20 vCPU-minutes."]}}